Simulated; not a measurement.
{"formula": "YScPd4Ga2", "space_group": "P-6m2", "property": "optical response and colour of a metal", "method": {"name": "r²SCAN", "program": "dft", "known_error": "In our tests on 21 metals, its reflectance near 633 nm missed the measured one by 4 percentage points in the median, but by 19 to 28 in copper, TiN and AuAl₂, and in an earlier test by 38 in VN."}, "notes": ["The spectrum is that of independent particles, without local fields or spin–orbit coupling. The free electrons' damping isn't calculated, but taken as 0.1 eV. The transitions between bands are smeared by 0.1 eV, and their lifetimes, which would smooth peaks and dips, are left out.", "A reflectance is a flat surface's at normal incidence, and the colour is that of its mirror reflection in daylight. They and ε are means over polarisations. The film is free-standing and has that mean ε, and the sunlight is AM1.5G. The sphere is far smaller than the wavelength, and a value for a range is a mean over photon energy. The dip is the lowest clear local minimum from 390 to 750 nm, and its place is only rough.", "The lowest plasmon is taken as the first energy at which ε₁ rises through zero with an ε₂ under 2, or under 5 if that zero is sharp. The strongest peak of energy loss can lie far higher. Over 8 eV ε₁ often grazes zero, so the plasmon can be many eV wide, and another zero could have counted. Its energy hasn't been tested against measurement."], "values": {"unscreened_plasma_energy_of_free_electrons_eV": 4.94, "least_unscreened_plasma_energy_over_polarisations_eV": 3.58, "polarisation_of_plasmon_and_onset": "across c", "lowest_plasmon_eV": 12.28, "interband_onset_eV": null, "reflectance_percent": {"450 nm": 45, "550 nm": 36, "633 nm": 55, "650 nm": 58}, "permittivity_at_633_nm": {"ε1": -3.3, "ε2": 9.1}, "dip_in_reflectance": {"wavelength_nm": 530, "reflectance_percent": 34}, "interband_ε2": {"0.5 eV": 86, "0.75 eV": 31, "1 eV": 21, "1.25 eV": 14, "1.5 eV": 11, "2 eV": 8.6, "3 eV": 11, "5 eV": 8.2}, "plasmonic_quality_−ε1/ε2_at_633_nm": 0.36, "colour_CIELAB": {"L*": 70, "a*": 16, "b*": -3, "C*": 16}, "sunlight_absorbed_by_an_opaque_piece_percent": 39, "daylight_through_a_10_nm_film_percent": 45, "width_of_hyperbolic_range_eV": 0.0, "absorption_of_a_small_sphere_in_water_um2_per_um3": {"400 to 700 nm": 22, "700 to 1350 nm": 5.6}, "mean_interband_ε2_from_800_to_2500_nm": 27}, "structure": {"cell": {"a": 4.32, "c": 8.804}, "sites": [["Y", "1a", 0, 0, 0], ["Sc", "1d", "1/3", "2/3", 0.5], ["Pd", "2g", 0, 0, 0.3404], ["Pd", "2h", "1/3", "2/3", 0.1765], ["Ga", "2i", "2/3", "1/3", 0.262]], "relaxed_in": "r²SCAN", "starting_structure": "a calculated one from the Open Quantum Materials Database"}, "ground_state": {"method": "r²SCAN", "program": "dft", "energy_above_hull_meV_per_atom": 14, "magnetic_order": "none"}, "notes_on_the_results": {"notes": ["The free electrons' plasma energy is 4.94 eV (5.5 across c and 3.6 along c). The plasmon is given for light polarised across c, where the crystal conducts best. That polarisation's ε₁ first rises through zero at 2.25 eV, but with an ε₂ of 6.2 that is too damped to count as a plasmon. The lowest zero that is sharp, or has little loss, is the plasmon at 12.28 eV.", "Up to 8 eV, the mean ε₂ of the transitions between bands has a local peak of 13 at 2.7 eV. For light polarised across c, the ε₂ of the transitions between bands is already over 1 at 0.3 eV, the lowest energy that is looked at, so no onset is given. A clear window, in which it stays under 1 just above the plasmon, is looked for only where the plasmon lies under 5 eV.", "At 633 nm, by axis, ε is −5.5 + 6.3i across c and 1.0 + 15i along c. Depending on the polarisation, it reflects 59% across c and 47% along c, a contrast of 12 points.", "Between 0.5 and 5 eV, a small sphere of it in water absorbs with its most prominent peak at 2.12 eV, where its cross-section for each volume is 30 μm² per μm³ and ε is −2.5 + 6.2i for the polarisation that absorbs most. By 5 eV that cross-section has risen further, to 61. The sphere's plasmon needs ε₁ near −3.5 and a small ε₂.", "From 1.51 eV to 2.24 eV, ε₁ is negative for one polarisation and positive for another, and that is the widest of several such stretches. But to count as hyperbolic it has to be larger in size than ε₂ in both, and no such range is 0.05 eV wide. Within that stretch it comes nearest at 1.68 eV, where ε is −12 + 7.7i across c and 2.1 + 15i along c."]}, "run_times": {"this_property": ["r²SCAN single point with independent-particle optics (8 atoms, 500 k-points, 135 bands, k·p interpolation between the k-points): 97 s on 4 vCPUs (AMD EPYC)."]}}